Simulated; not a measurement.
{"formula": "C4H13Na5O16P2", "space_group": "C2/c", "property": "orbital make-up of the electronic states", "method": {"name": "r²SCAN+rVV10, with Löwdin's projections of the states", "program": "our DFT code", "known_error": "In our tests on 61 crystals, our DFT code and VASP agreed within 0.05 eV on a centre and 1 point on a share nine times in ten, but another choice of orbitals often changes a share by 10 to 60% of itself, and typically moves a centre by 0.1 eV, or by 0.3 for an early metal's d and 0.7 for a metal's p."}, "notes": ["Our DFT code projects the states on free atoms' orbitals, made orthogonal by Löwdin's method, and our own script averages over energy, so counts and shares are approximate.", "A shell's centre is the mean energy of the middle 80% of its filled states, over all its element's atoms, and its marks are the means around their 10% and 90% points. Its count includes its share of the bonds, so a formally empty shell has one too.", "What a shell has below the lowest energy that is counted, as in the 2s bands of N, O and F, is left out, so its count can be short.", "Energies are from the valence-band top, and states are counted down to −12 eV. A shell may have gaps between its marks, so its centre is a mean and needn't be a level. Weight in a distant band can pull a mark far out, and the centre too.", "The shares of the highest filled and the lowest empty state are means over any states that are degenerate with them. Those within 0.3 eV can differ, since a flatter band nearby can outweigh that state.", "The rest of the states lies in shells that aren't named, such as most elements' outer s, or in no orbital, as between the atoms. Most metals' empty p shells aren't projected on, so their neighbours' counts and shares take in part of that weight.", "The remaining notes are on the crystal's structure and ground state.", "The gap in r²SCAN+rVV10 is typically 20 to 30% too narrow, by our tests."], "structure": {"cell": {"a": 6.864, "b": 17.675, "c": 12.978, "beta": 97.39}, "sites": [["Na", "4e", 0, 0.3277, 0.25], ["Na", "8f", 0.1123, 0.1554, 0.8561], ["Na", "8f", 0.1874, 0.4854, 0.6022], ["H", "4a", 0, 0, 0], ["H", "8f", 0.0245, 0.3833, 0.4419], ["H", "8f", 0.0111, 0.2984, 0.0271], ["H", "8f", 0.1087, 0.1335, 0.1394], ["H", "8f", 0.1676, 0.2246, 0.5899], ["H", "8f", 0.1484, 0.186, 0.479], ["H", "8f", 0.1315, 0.3687, 0.8518], ["C", "8f", 0.2436, 0.1204, 0.191], ["C", "8f", 0.2447, 0.3273, 0.7145], ["P", "8f", 0.2124, 0.0283, 0.6489], ["O", "8f", 0.0034, 0.023, 0.5872], ["O", "8f", 0.0736, 0.2096, 0.5301], ["O", "8f", 0.0633, 0.3399, 0.0725], ["O", "8f", 0.1336, 0.4748, 0.4245], ["O", "8f", 0.2248, 0.0935, 0.7237], ["O", "8f", 0.2338, 0.2574, 0.732], ["O", "8f", 0.2481, 0.3567, 0.6265], ["O", "8f", 0.2425, 0.0441, 0.2251]], "relaxed_in": "r²SCAN+rVV10", "starting_structure": "a measured one from the Crystallography Open Database"}, "values": {"filled_shells": {"H 1s": {"electrons_per_atom": 0.5, "centre_eV": -5.75, "lower_mark_eV": -7.7, "upper_mark_eV": -1.7}, "C 2p": {"electrons_per_atom": 2.2, "centre_eV": -5.06, "lower_mark_eV": -7.5, "upper_mark_eV": -1.2}, "P 3p": {"electrons_per_atom": 1.1, "centre_eV": -4.58, "lower_mark_eV": -7.4, "upper_mark_eV": -2.1}, "O 2p": {"electrons_per_atom": 4.9, "centre_eV": -2.63, "lower_mark_eV": -6.7, "upper_mark_eV": -0.2}}, "shares_within_0.3_eV_of_the_valence_band_top_percent": {"O 2p": 91, "C 2p": 5, "H 1s": 1, "the rest": 2}, "shares_within_0.3_eV_of_the_conduction_band_bottom_percent": {"C 2p": 47, "O 2p": 31, "H 1s": 12, "the rest": 10}, "shares_of_the_highest_filled_state_percent": {"O 2p": 96, "H 1s": 1, "C 2p": 1, "the rest": 1}, "shares_of_the_lowest_empty_state_percent": {"C 2p": 46, "O 2p": 29, "H 1s": 14, "the rest": 12}}, "ground_state": {"method": "r²SCAN+rVV10", "program": "our DFT code", "energy_above_hull_meV_per_atom": 75, "magnetic_order": "none"}, "run_times": {"this_property": ["Our DFT code, r²SCAN+rVV10 single point with density of states (80 atoms, 48 k-points, 405-point k-mesh for the density of states): 4.0 min on 16 vCPUs (AMD EPYC)."]}}